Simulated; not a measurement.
{"formula": "Sr2PdPtSn4", "space_group": "Amm2", "property": "Bader charges", "method": {"name": "r²SCAN, with Bader's analysis of the density", "program": "our DFT code", "known_error": "In our tests on over 100 crystals, our DFT code's and VASP's mean charges of an element differed by 0.01 e in the median, and by about 0.3 e at most, in perchlorates, where our DFT code's match a calculation with all the electrons."}, "notes": ["Sites are numbered by element in the order of the structure's list, and are given only where an element's atoms differ by 0.05 e or more.", "A Bader charge is not an oxidation state: in a salt it's usually smaller, and in an alloy it also counts how the atoms share the space.", "Our own script averages the atoms' charges, and gives any maximum of the density on a bond between two like atoms of a non-metal or metalloid to those atoms.", "Electrons between the atoms, as in an electride, count as an atom's unless the density has a maximum there.", "The values leave out spin–orbit coupling."], "values": {"mean_charges_e": {"Sr": 1.37, "Pd": -0.98, "Pt": -1.42, "Sn": -0.09}, "charges_of_unlike_sites_e": {"Sn1": -0.14, "Sn2": -0.03}, "mean_basin_volumes_Å3": {"Sr": 20.1, "Pd": 23.4, "Pt": 27.0, "Sn": 28.1}}, "structure": {"cell": {"a": 7.649, "b": 4.427, "c": 11.971}, "sites": [["Sr", "2a", 0, 0, 0], ["Sr", "2b", 0.5, 0, 0.1229], ["Pd", "2a", 0, 0, 0.2718], ["Pt", "2b", 0.5, 0, 0.8515], ["Sn", "4c", 0.2008, 0, 0.7143], ["Sn", "4c", 0.2989, 0, 0.4061]], "relaxed_in": "r²SCAN", "starting_structure": "a calculated one from the Open Quantum Materials Database"}, "ground_state": {"method": "r²SCAN", "program": "our DFT code", "energy_above_hull_meV_per_atom": 17, "magnetic_order": "none"}, "run_times": {"this_property": ["Our DFT code, r²SCAN single point with Bader charges (8 atoms, 540 k-points): 54 s on 4 vCPUs (AMD EPYC)."]}}